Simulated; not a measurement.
{"formula": "Ca2Ni4RhGe3", "space_group": "P-4m2", "property": "electric field gradients and quadrupole couplings", "method": {"name": "r²SCAN", "program": "our DFT code", "known_error": "In our tests on 74 crystals, none a known magnet or with a U, 83 quadrupole couplings lay typically 10% from the measured ones, but small ones can be far off, and in four salts with nearly degenerate d orbitals Fe's Mössbauer splittings were mostly 1.6 to 3 times too large."}, "notes": ["The gradients are for atoms at rest. Vzz is the tensor's principal value of largest size. A coupling is the size of eQVzz/h, for the isotope's tabulated quadrupole moment Q (Stone, IAEA, INDC(NDS)-0833, 2021). A site's number counts its element's sites in the structure's order.", "The gradients are those of the magnetic state, whose order, uneven filling of the orbitals or slight distortion can give a site a gradient or an asymmetry that the structure's symmetry forbids. Where it makes a site's atoms differ, the largest is given. An NQR line leaves out the hyperfine field of that order, which would split it."], "caution": "Some of these results are doubtful; see the notes after them.", "values": {"sites": {"Ca": {"Vzz_1e21_V_per_m2": -0.68, "asymmetry": 0.27, "Vzz_axis": "at right angles to c", "isotope": "43Ca", "quadrupole_coupling_size_MHz": 0.668, "highest_NQR_line_MHz": 0.142}, "Ni1": {"Vzz_1e21_V_per_m2": 0.37, "asymmetry": 0.0, "isotope": "61Ni", "quadrupole_coupling_size_MHz": 1.46, "highest_NQR_line_MHz": 0.73}, "Ni2": {"Vzz_1e21_V_per_m2": 0.52, "asymmetry": 0.0, "isotope": "61Ni", "quadrupole_coupling_size_MHz": 2.03, "highest_NQR_line_MHz": 1.02}, "Ni3": {"Vzz_1e21_V_per_m2": -0.5, "asymmetry": 0.38, "isotope": "61Ni", "quadrupole_coupling_size_MHz": 1.95, "highest_NQR_line_MHz": 1.0}, "Rh": {"Vzz_1e21_V_per_m2": -0.4, "asymmetry": 0.0}, "Ge1": {"Vzz_1e21_V_per_m2": -3.01, "asymmetry": 0.0, "isotope": "73Ge", "quadrupole_coupling_size_MHz": 14.2, "highest_NQR_line_MHz": 2.37}, "Ge2": {"Vzz_1e21_V_per_m2": -1.95, "asymmetry": 0.46, "isotope": "73Ge", "quadrupole_coupling_size_MHz": 9.25, "highest_NQR_line_MHz": 1.52}}}, "structure": {"cell": {"a": 4.003, "c": 9.958}, "sites": [["Ca", "2g", 0, 0.5, 0.2501], ["Ni", "1a", 0, 0, 0], ["Ni", "1b", 0.5, 0.5, 0], ["Ni", "2g", 0, 0.5, 0.6381], ["Rh", "1c", 0.5, 0.5, 0.5], ["Ge", "1d", 0, 0, 0.5], ["Ge", "2g", 0, 0.5, 0.8735]], "relaxed_in": "r²SCAN", "starting_structure": "a calculated one from the Alexandria database"}, "ground_state": {"method": "r²SCAN", "program": "our DFT code", "energy_above_hull_meV_per_atom": 89, "magnetic_order": "ferromagnetic", "kind_of_order_is_decided_in_this_method": false}, "notes_on_the_results": {"notes": ["The gradient at Ni1, Ni2 and Ni3 is less sure than the known error says. In our repeats of gradients over 0.3 × 10²¹ V/m² that passed our other checks, our DFT code's and VASP's sizes differed by over a quarter at 17 of 48 sites of Ni and 12 of 44 of Ir, against 4% of all others.", "At Ni1, Ni2, Ni3, Rh, Ge1 and Ge2, a coarser mesh of k-points may change the gradient by up to a quarter, or by 0.04 × 10²¹ V/m² where it is small.", "The remaining notes are on the crystal's structure and ground state.", "The magnetic order is undecided, since the lowest states are too close to rank with confidence. DFT often gives a metal weak moments that the real one lacks, so this one's may not be real."]}, "run_times": {"this_property": ["Our DFT code, r²SCAN single point with electric field gradients, 2 runs (10 atoms, spin-polarised): 1.7 min (1,152 k-points) and 4.0 min (2,400 k-points) on 16 vCPUs."]}}